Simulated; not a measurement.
{"formula": "NiPd3Si4", "space_group": "P2_1/m", "property": "Raman spectrum", "method": {"name": "harmonic modes at Γ, from force constants by perturbation theory in r²SCAN", "program": "The DFT code, with our own scripts for the modes and their symmetries", "known_error": "In our tests on 8 metals, half of 23 measured Raman lines were met within 2.1%, but three were 13 to 15% off."}, "notes": ["Only a few kinds of bond are examined in naming a mode's motion, so it may also stretch others.", "The lines' areas aren't calculated.", "The k-points can move a metal's low modes far: in our tests a denser mesh raised one by half in one metal, and made a large imaginary one real in another."], "caution": "Some of these results are doubtful; see the notes after them.", "values": {"lines_allowed_by_symmetry": 24, "strongest_line_cm-1": null, "strongest_line_percent_of_area": null, "strongest_line_efficiency_1e-9_per_cm_per_sr": null, "total_efficiency_1e-9_per_cm_per_sr": null, "lines": [{"frequency_cm-1": 77, "symmetry": "Bg", "kinetic_energy_and_motion": "Pd 75%, Si 16%"}, {"frequency_cm-1": 93, "symmetry": "Ag", "kinetic_energy_and_motion": "Pd 75%"}, {"frequency_cm-1": 117, "symmetry": "Bg", "kinetic_energy_and_motion": "Pd 95%"}, {"frequency_cm-1": 125, "symmetry": "Bg", "kinetic_energy_and_motion": "Pd 83%, Si 15%"}, {"frequency_cm-1": 131, "symmetry": "Ag", "kinetic_energy_and_motion": "Pd 87%"}, {"frequency_cm-1": 141, "symmetry": "Ag", "kinetic_energy_and_motion": "Pd 87%"}, {"frequency_cm-1": 146, "symmetry": "Bg", "kinetic_energy_and_motion": "Ni 76%"}, {"frequency_cm-1": 148, "symmetry": "Ag", "kinetic_energy_and_motion": "Pd 85%"}, {"frequency_cm-1": 178, "symmetry": "Ag", "kinetic_energy_and_motion": "Si 39%, Pd 32%, Ni 29%"}, {"frequency_cm-1": 187, "symmetry": "Ag", "kinetic_energy_and_motion": "Pd 86%"}, {"frequency_cm-1": 205, "symmetry": "Ag", "kinetic_energy_and_motion": "Pd 80%"}, {"frequency_cm-1": 210, "symmetry": "Ag", "kinetic_energy_and_motion": "Ni 79%"}, {"frequency_cm-1": 230, "symmetry": "Ag", "kinetic_energy_and_motion": "Si 58%, Ni 28%; stretches Ni–Si and Pd–Si"}, {"frequency_cm-1": 268, "symmetry": "Bg", "kinetic_energy_and_motion": "Si 85%; stretches Pd–Si"}, {"frequency_cm-1": 272, "symmetry": "Bg", "kinetic_energy_and_motion": "Si 95%; stretches Pd–Si"}, {"frequency_cm-1": 276, "symmetry": "Ag", "kinetic_energy_and_motion": "Si 93%; stretches Pd–Si"}, {"frequency_cm-1": 289, "symmetry": "Bg", "kinetic_energy_and_motion": "Si 83%; stretches Pd–Si and Ni–Si"}, {"frequency_cm-1": 290, "symmetry": "Ag", "kinetic_energy_and_motion": "Si 96%; stretches Ni–Si and Pd–Si"}, {"frequency_cm-1": 303, "symmetry": "Ag", "kinetic_energy_and_motion": "Si 84%; stretches Pd–Si"}, {"frequency_cm-1": 312, "symmetry": "Bg", "kinetic_energy_and_motion": "Si 89%; stretches Ni–Si and Pd–Si"}, {"frequency_cm-1": 331, "symmetry": "Ag", "kinetic_energy_and_motion": "Si 90%; stretches Pd–Si"}, {"frequency_cm-1": 340, "symmetry": "Ag", "kinetic_energy_and_motion": "Si 90%; stretches Pd–Si"}, {"frequency_cm-1": 374, "symmetry": "Ag", "kinetic_energy_and_motion": "Si 96%; stretches Pd–Si"}, {"frequency_cm-1": 409, "symmetry": "Ag", "kinetic_energy_and_motion": "Si 93%; stretches Pd–Si"}], "optical_modes_by_where_symmetry_allows_them": {"Raman": "16Ag + 8Bg", "infrared": "7Au + 14Bu"}}, "structure": {"cell": {"a": 5.471, "b": 3.431, "c": 12.009, "beta": 90.19}, "sites": [["Ni", "2e", 0.0029, 0.25, 0.1501], ["Pd", "2e", 0.0065, 0.25, 0.6601], ["Pd", "2e", 0.501, 0.25, 0.0936], ["Pd", "2e", 0.5048, 0.25, 0.5995], ["Si", "2e", 0.1565, 0.25, 0.9619], ["Si", "2e", 0.1767, 0.25, 0.463], ["Si", "2e", 0.6821, 0.25, 0.2787], ["Si", "2e", 0.6971, 0.25, 0.7975]], "relaxed_in": "r²SCAN", "starting_structure": "an ordered model of a disordered alloy, made by putting other elements into a structure from the Materials Project or the Crystallography Open Database and relaxing it with the learned potential PET-OMat"}, "ground_state": {"method": "r²SCAN", "program": "dft", "energy_above_hull_meV_per_atom": 37, "magnetic_order": "none"}, "notes_on_the_results": {"notes": ["In r²SCAN the crystal has no gap, so any laser would be in resonance.", "A separate calculation of its harmonic spectrum, by frozen waves, found no imaginary mode at its own wavevectors."]}, "run_times": {"this_property": ["r²SCAN DFPT Γ-point phonons with their ground state (16 atoms, 396 k-points): 76 min on 16 vCPUs (AMD EPYC)."]}}